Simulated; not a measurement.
{"formula": "Sr2Mg3F10", "space_group": "C2/m", "property": "phonon spectrum", "method": {"name": "harmonic phonons by finite displacements in r²SCAN", "program": "Our DFT code for the forces and phonopy 4.13 for the interpolation, with our own scripts for the force constants and sums", "known_error": "In our tests of r²SCAN, 11 of 136 crystals with a measured structure had an imaginary mode, and in 7 crystals whose lowest mode was at 20i to 73i cm⁻¹, VASP's lay within 9 cm⁻¹ of it."}, "notes": ["The force constants are from frozen waves at 6 distinct wavevectors, on a superlattice that is at least 11 Å across.", "The LO–TO splitting is from Born charges and ε∞ found by perturbation theory in our DFT code with r²SCAN.", "The optical frequencies at Γ are without the shift of the longitudinal modes.", "The zone's boundary is listed only where a wave doubles the cell.", "The dispersion's lines are in the reciprocal axes of the conventional cell, and run from Γ up to the wave that doubles the primitive cell. A point with * is interpolated, which is least sure for the lowest branches, and can make a real mode imaginary. At ζ = 0 the longitudinal modes have their shift for that direction.", "A negative frequency is an imaginary one.", "Wavevectors q are in the reciprocal axes of the conventional cell.", "The remaining notes are on the crystal's structure and ground state.", "The gap of a halide in r²SCAN is typically 25 to 35% too narrow, by our tests."], "caution": "Some of these results are doubtful; see the notes after them.", "values": {"has_imaginary_modes": true, "most_imaginary_frequency_cm-1": -95, "most_imaginary_at": "q = (1, 0, 0)", "highest_frequency_cm-1": 608, "optical_frequencies_at_gamma_cm-1": [-87, -8, 8, 50, 65, 71, 85, 90, 97, 97, 99, 104, 110, 110, 124, 130, 130, 134, 145, 147, 152, 164, 165, 167, 178, 178, 183, 189, 203, 205, 206, 213, 216, 221, 228, 228, 231, 234, 248, 248, 259, 268, 271, 278, 280, 285, 287, 297, 300, 307, 312, 313, 313, 322, 327, 330, 334, 338, 348, 357, 358, 371, 375, 387, 391, 410, 422, 441, 445, 452, 456, 460, 472, 472, 478, 483, 489, 494, 495, 502, 523, 524, 532, 537, 553, 562, 567], "highest_longitudinal_frequency_at_gamma_cm-1": 608, "frequencies_at_zone_boundary_cm-1": {"q = (1, 0, 0)": [-95, -54, 39, 45, 53, 56, 60, 76, 86, 86, 91, 96, 97, 103, 108, 111, 119, 124, 128, 133, 143, 143, 145, 153, 156, 159, 162, 181, 183, 184, 193, 204, 205, 211, 216, 217, 219, 222, 225, 229, 242, 251, 252, 257, 271, 272, 277, 278, 281, 291, 291, 306, 308, 310, 314, 318, 328, 331, 331, 338, 341, 352, 368, 371, 372, 380, 389, 390, 411, 428, 434, 443, 450, 450, 455, 469, 477, 479, 489, 491, 498, 512, 526, 528, 529, 534, 536, 561, 571, 592], "q = (0, 0, 1/2)": [-87, -36, 5, 40, 58, 58, 61, 78, 78, 85, 91, 96, 102, 103, 105, 113, 115, 121, 126, 133, 142, 146, 148, 152, 153, 158, 172, 179, 180, 186, 193, 198, 198, 204, 215, 215, 215, 223, 236, 238, 241, 250, 260, 262, 267, 274, 275, 279, 280, 287, 289, 307, 308, 314, 314, 317, 322, 327, 334, 337, 348, 352, 355, 370, 372, 373, 395, 405, 422, 426, 431, 441, 451, 456, 456, 459, 472, 472, 478, 487, 495, 512, 522, 523, 537, 541, 544, 555, 572, 598], "q = (1, 0, 1/2)": [-76, -59, -38, -17, 52, 65, 67, 77, 85, 89, 92, 93, 99, 108, 109, 118, 126, 130, 131, 134, 142, 147, 148, 154, 159, 165, 166, 173, 174, 183, 199, 200, 202, 204, 206, 209, 217, 221, 230, 231, 231, 244, 254, 258, 262, 265, 269, 272, 294, 295, 299, 302, 306, 309, 314, 324, 325, 326, 344, 344, 349, 359, 366, 368, 379, 380, 387, 394, 412, 431, 434, 434, 449, 455, 455, 468, 469, 480, 485, 490, 496, 502, 516, 520, 526, 543, 548, 568, 575, 590], "q = (1/2, 1/2, 0)": [-62, -61, 66, 70, 71, 75, 79, 89, 90, 92, 96, 97, 107, 113, 115, 125, 130, 132, 136, 137, 141, 144, 153, 158, 160, 170, 176, 177, 182, 186, 190, 201, 204, 212, 218, 218, 225, 231, 234, 239, 241, 244, 252, 253, 262, 268, 270, 279, 281, 288, 289, 296, 296, 298, 314, 315, 315, 329, 345, 348, 357, 361, 368, 368, 373, 377, 383, 392, 420, 423, 427, 441, 449, 454, 461, 467, 475, 484, 491, 495, 498, 503, 506, 529, 534, 538, 539, 550, 561, 587], "q = (1/2, 1/2, 1/2)": [-45, -42, 60, 64, 69, 76, 78, 79, 84, 92, 97, 98, 102, 112, 121, 124, 129, 134, 136, 139, 142, 142, 151, 152, 155, 162, 171, 172, 178, 183, 193, 194, 208, 214, 216, 225, 225, 226, 230, 239, 240, 248, 251, 261, 262, 276, 277, 282, 286, 287, 295, 297, 302, 308, 317, 318, 329, 338, 338, 343, 348, 355, 355, 367, 373, 377, 383, 389, 410, 420, 421, 433, 446, 455, 462, 469, 474, 478, 493, 499, 501, 511, 516, 528, 536, 538, 553, 553, 563, 564]}, "dispersion_cm-1": {"(ζ, 0, 0)": {"ζ = 0": [-87, -8, 0, 0, 0, 25, 50, 65, 76, 85, 90, 97, 97, 99, 104, 110, 114, 124, 130, 134, 140, 145, 147, 152, 165, 167, 178, 178, 181, 189, 201, 203, 205, 206, 213, 216, 221, 228, 231, 234, 234, 248, 249, 261, 268, 273, 278, 280, 285, 293, 300, 307, 312, 313, 313, 322, 326, 330, 333, 334, 338, 349, 357, 358, 371, 375, 387, 391, 411, 422, 441, 452, 453, 456, 460, 472, 472, 478, 489, 494, 495, 502, 518, 523, 531, 532, 549, 562, 567, 594], "ζ = 1/2*": [-92, -40, 29, 30, 33, 56, 57, 70, 75, 88, 90, 93, 98, 100, 105, 107, 119, 123, 126, 138, 141, 143, 150, 152, 155, 162, 168, 179, 187, 194, 194, 202, 206, 207, 211, 217, 221, 226, 229, 236, 240, 242, 250, 261, 264, 274, 279, 282, 283, 296, 296, 303, 309, 309, 313, 318, 327, 330, 336, 336, 344, 351, 360, 365, 372, 375, 387, 391, 417, 420, 439, 451, 451, 452, 456, 470, 474, 479, 488, 496, 496, 507, 522, 525, 529, 531, 545, 561, 569, 593], "ζ = 1": [-95, -54, 39, 45, 53, 56, 60, 76, 86, 86, 91, 96, 97, 103, 108, 111, 119, 124, 128, 133, 143, 143, 145, 153, 156, 159, 162, 181, 183, 184, 193, 204, 205, 211, 216, 217, 219, 222, 225, 229, 242, 251, 252, 257, 271, 272, 277, 278, 281, 291, 291, 306, 308, 310, 314, 318, 328, 331, 331, 338, 341, 352, 368, 371, 372, 380, 389, 390, 411, 428, 434, 443, 450, 450, 455, 469, 477, 479, 489, 491, 498, 512, 526, 528, 529, 534, 536, 561, 571, 592]}, "(0, ζ, 0)": {"ζ = 0": [-87, 0, 0, 0, 8, 45, 50, 65, 71, 85, 90, 97, 99, 104, 110, 110, 120, 124, 130, 130, 145, 147, 152, 163, 164, 167, 178, 178, 183, 185, 197, 203, 205, 206, 213, 216, 221, 228, 228, 231, 241, 248, 248, 259, 268, 271, 278, 280, 285, 287, 297, 301, 307, 312, 313, 313, 322, 327, 330, 334, 338, 347, 357, 363, 375, 384, 387, 391, 410, 422, 441, 445, 452, 460, 469, 472, 472, 483, 489, 494, 495, 502, 507, 524, 532, 537, 553, 562, 567, 593], "ζ = 1/2*": [-65, -57, 57, 69, 76, 77, 81, 85, 91, 93, 96, 102, 105, 107, 122, 127, 127, 130, 134, 135, 147, 148, 156, 157, 159, 165, 171, 177, 183, 186, 196, 198, 202, 211, 214, 224, 227, 231, 231, 239, 244, 245, 248, 249, 265, 268, 272, 276, 280, 286, 291, 292, 301, 307, 312, 315, 318, 325, 343, 345, 348, 362, 365, 373, 373, 386, 387, 388, 413, 424, 427, 438, 453, 456, 457, 473, 478, 479, 486, 496, 501, 504, 506, 525, 531, 537, 547, 551, 561, 586], "ζ = 1": [-95, -54, 39, 45, 53, 56, 60, 76, 86, 86, 91, 96, 97, 103, 108, 111, 119, 124, 128, 133, 143, 143, 145, 153, 156, 159, 162, 181, 183, 184, 193, 204, 205, 211, 216, 217, 219, 222, 225, 229, 242, 251, 252, 257, 271, 272, 277, 278, 281, 291, 291, 306, 308, 310, 314, 318, 328, 331, 331, 338, 341, 352, 368, 371, 372, 380, 389, 390, 411, 428, 434, 443, 450, 450, 455, 469, 477, 479, 489, 491, 498, 512, 526, 528, 529, 534, 536, 561, 571, 592]}, "(0, 0, ζ)": {"ζ = 0": [-87, -8, 0, 0, 0, 37, 50, 65, 71, 85, 90, 97, 99, 100, 104, 110, 124, 128, 130, 134, 137, 147, 152, 154, 165, 167, 177, 178, 178, 185, 189, 203, 205, 206, 213, 216, 221, 228, 230, 231, 234, 248, 254, 259, 268, 274, 278, 280, 285, 288, 300, 307, 308, 312, 313, 322, 327, 330, 334, 338, 338, 357, 358, 362, 371, 378, 387, 391, 411, 422, 441, 445, 452, 456, 460, 472, 477, 478, 485, 489, 495, 495, 502, 523, 532, 532, 553, 562, 567, 608], "ζ = 5/24*": [-87, -25, 28, 29, 40, 43, 53, 70, 71, 82, 90, 94, 97, 107, 110, 110, 119, 121, 127, 139, 139, 143, 146, 156, 160, 168, 169, 180, 185, 188, 189, 193, 204, 205, 210, 216, 220, 227, 232, 241, 242, 246, 251, 257, 268, 275, 278, 279, 282, 295, 297, 299, 308, 313, 313, 318, 328, 328, 332, 340, 342, 356, 357, 366, 372, 378, 386, 398, 418, 422, 438, 441, 449, 452, 456, 472, 472, 478, 482, 487, 495, 509, 514, 523, 526, 535, 550, 563, 566, 605], "ζ = 1/4*": [-87, -28, 32, 33, 40, 41, 62, 71, 71, 81, 91, 93, 96, 108, 110, 112, 117, 119, 127, 139, 140, 143, 145, 155, 162, 166, 167, 180, 185, 189, 189, 192, 203, 205, 209, 216, 220, 228, 232, 239, 244, 246, 252, 258, 268, 275, 278, 278, 282, 295, 296, 298, 308, 313, 314, 317, 327, 327, 332, 341, 341, 356, 356, 366, 372, 377, 388, 400, 420, 422, 436, 441, 448, 452, 456, 472, 472, 478, 480, 487, 495, 511, 517, 523, 527, 535, 549, 561, 567, 604], "ζ = 1/2": [-87, -36, 5, 40, 58, 58, 61, 78, 78, 85, 91, 96, 102, 103, 105, 113, 115, 121, 126, 133, 142, 146, 148, 152, 153, 158, 172, 179, 180, 186, 193, 198, 198, 204, 215, 215, 215, 223, 236, 238, 241, 250, 260, 262, 267, 274, 275, 279, 280, 287, 289, 307, 308, 314, 314, 317, 322, 327, 334, 337, 348, 352, 355, 370, 372, 373, 395, 405, 422, 426, 431, 441, 451, 456, 456, 459, 472, 472, 478, 487, 495, 512, 522, 523, 537, 541, 544, 555, 572, 598]}}, "density_of_states": {"bin_width_cm-1": 40, "percent_of_modes": [1, 5, 9, 10, 8, 9, 8, 9, 7, 6, 4, 6, 6, 5, 2, 0], "percent_imaginary": 2.4}, "mean_frequency_cm-1": null, "zero_point_energy_meV_per_atom": null, "vibrational_entropy_J_per_K_mol_atoms": null, "isochoric_heat_capacity_J_per_K_mol_atoms": null}, "structure": {"cell": {"a": 18.021, "b": 5.809, "c": 7.476, "beta": 111.17}, "sites": [["Sr", "4i", 0.114, 0, 0.7144], ["Sr", "4i", 0.2196, 0, 0.3238], ["Mg", "4g", 0, 0.2428, 0], ["Mg", "4i", 0.3217, 0, 0.9764], ["Mg", "4i", 0.4248, 0, 0.5429], ["F", "4e", 0.25, 0.25, 0], ["F", "4h", 0, 0.2692, 0.5], ["F", "4i", 0.0105, 0, 0.188], ["F", "4i", 0.2597, 0, 0.707], ["F", "4i", 0.3666, 0, 0.256], ["F", "4i", 0.4808, 0, 0.8173], ["F", "8j", 0.1141, 0.2358, 0.0387], ["F", "8j", 0.1505, 0.256, 0.4734]], "relaxed_in": "r²SCAN", "starting_structure": "a calculated one from the Alexandria database"}, "ground_state": {"method": "r²SCAN", "program": "our DFT code", "energy_above_hull_meV_per_atom": 38, "magnetic_order": "none"}, "notes_on_the_results": {"notes": ["There are imaginary modes at 6 of the 6 wavevectors that were calculated. The lowest calculated mode is 95i cm⁻¹ at the zone-boundary point q = (1, 0, 0). It has 88% of its kinetic energy on F and 11% on Sr. F moves furthest. So the crystal would distort at 0 K, unless zero-point motion prevents it. Heat can make such a structure stable, which harmonic phonons can't show.", "The sums over the modes don't count as values, since they need every mode to be real. With every imaginary mode, which is 2.4% of all, taken as a real one of the same size, the sums over the zone give a mean frequency of 280 cm⁻¹, a zero-point energy of 52.1 meV per atom, and at 298 K an entropy of 24.4 and a heat capacity of 20.9 J/(K·mol of atoms)."]}, "run_times": {"this_property": ["Our DFT code, r²SCAN single point (30 atoms, 48 k-points): 40 s on 4 vCPUs (Intel Xeon).", "Our DFT code, r²SCAN single point, 233 runs: from 7 s (30 atoms, 48 k-points) to 71 s (60 atoms, 24 k-points) on 16 vCPUs, summing to 2.4 h.", "Our DFT code, r²SCAN DFPT permittivity and Born charges with their ground state (30 atoms, 36 k-points, further k-points of its own for the field's response): 24 s on 16 vCPUs (Intel Xeon).", "phonopy, phonon spectrum and thermal properties from given force constants (30 atoms): 17 s on 4 vCPUs (AMD EPYC).", "phonopy, phonon density of states from given force constants (30 atoms): 7 s on 4 vCPUs (AMD EPYC).", "phonopy, phonon dispersion from given force constants (30 atoms): 2 s on 4 vCPUs (AMD EPYC).", "Together these used 38 vCPU-hours."]}}